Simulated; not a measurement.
{"material": "amorphous La₂O₃", "defect": "C in place of La", "method": "These results are calculated by density functional theory, in the hybrid HSE06 unless a key names another functional. The film is modelled by 6 periodic cells, with no surface, which were chosen from 9 for a low energy and a wide gap. First the learned potential PET-MAD-S 1.6 quenched them from the melt at about 400 K/ps, with springs to keep hot anions from pairing. r²SCAN then aged each by keeping whichever of over 100 local disturbances lowered it, and r²SCAN+rVV10 relaxed it to zero stress. Plain r²SCAN then relaxed its atoms once more. Each site is a random La atom of a cell. The film only relaxes about the defect, and isn't melted or annealed with it, so an impurity that was there during growth may be bonded otherwise. Our plane-wave PAW DFT code relaxed each charge at fixed volume and spin, first in r²SCAN (500 eV) from distorted starts and from the neighbouring charges' structures, and then in HSE06 (450 eV) from the best of those, at Γ. Spin–orbit coupling and zero-point motion are left out. Charged cells have Kumagai and Oba's correction, and vertical levels that of Gake et al., both in our own code, with the film's dielectric constants from perturbation theory in r²SCAN, at Γ in one to three of its cells.", "known_error": "In our tests, mostly on vacancies, H and main-group guests in oxides and nitrides, a site's thermodynamic level in HSE06 moved by 0.05 eV in VASP at the same structures (root mean square), by 0.2 in a cell four times as large, and by 0.2 with 60% more starts, which moved a mean of six sites by 0.1. Most hardly moved, and a few by 1 eV or more. Those starts moved HSE06's vertical levels by 0.4 eV, and formation energies in both HSE06 and r²SCAN by 0.2, apart from two sites in Si₃N₄. Where we compared them, HSE06's gaps of such cells lay from about 1.5 eV under measured ones (SiO₂ and AlN) to about 1 over (Nb₂O₅), so whether a level near an edge is in a real film's gap isn't settled.", "check_against_measurements": "In HSE06, eleven vertical levels in amorphous oxides were 0.9 eV from measured absorption, photoemission and detrapping energies (root mean square), which misses our bar of 0.6, though an absorption also has the attraction that these leave out. The error in a change was 1.2 eV, against 2.1 for predicting none. HSE06's thermodynamic levels in two silicate glasses failed against redox potentials in melts: under 80% of pairs were in order, and changes were worse than predicting none. A melt compensates each charge and these cells don't, and the errors follow the defect's charge, by about 1 eV for each unit.", "definitions": "A level is the Fermi level at which two relaxed charges are equal in energy, whatever barrier lies between them. A vertical level keeps the atoms of its first charge, and has no attraction between electron and hole. Each method's edges are its own highest filled and lowest empty levels of the same cell with nothing added. They can be tail states, and they and the film's own traps can lie on the miscoordinated atoms that a fast quench leaves. U is the level at which a charge gains an electron less that at which it loses one. It is given only at sites where every carrier is on or beside the defect, and the spin on the C changes in both steps with no bond between anions made or broken, so its mean needn't be the difference of the mean levels. A carrier counts as spread if under about half of it lies in a sphere of 15 atoms' volume. So small a cell can't hold a shallow, hydrogen-like state. A state with no unpaired electron is spin-restricted. Each method has its own state of each charge, which is the lowest that it found, except that one with a spread carrier has to be 0.7 eV lower to count, and one with a carrier trapped elsewhere 0.5 eV. Charges that weren't tried can be lower, as the film itself can trap further carriers. A bond is any contact within 0.45 Å of the covalent radii's sum that no third atom bridges at over 80°. Formation energies have the Fermi level at the method's own valence edge, and exchange atoms with graphite and double hcp La. They leave out what the glass itself gained, where undoing the defect shows a gain. If the C held all the change, its formal valence would be the charge plus 3. An atom's spin or share is that in its Voronoi cell.", "charges_tried": ["+1", "0", "−1"], "site": "6 of 6", "place_angstrom": [11.7, 11.97, 2.15], "bonds_of_the_La_that_was_there_in_r2scan": "O at 2.35, O at 2.38, O at 2.41, O at 2.49, O at 2.51, O at 2.58, O at 2.73 Å", "the_host_cells_atoms_by_number_of_bonds_in_r2scan": {"La": {"5": 3, "6": 23, "7": 14, "8": 2}, "O": {"3": 3, "4": 44, "5": 16}}, "structure_before_relaxing_made_from_the_r2scan_host": {"lattice_angstrom": [[11.763, 0.133, 0.508], [0.148, 12.619, -0.641], [0.507, -0.644, 12.442]], "positions_angstrom": {"La1": [4.9, 6.65, 0.11], "La2": [3.25, 6.05, 3.95], "La3": [11.26, 0.66, 9.32], "La4": [10.27, 8.8, 2.62], "La5": [2.39, 3.33, 6.77], "La6": [8.41, 4.09, 10.87], "La7": [2.24, -0.14, 11.68], "La8": [8.56, 5.63, 2.0], "La9": [11.44, 1.19, 5.77], "La10": [11.15, 10.33, 11.17], "La11": [7.39, 9.09, 0.15], "La12": [10.57, 4.49, 8.13], "La13": [5.77, 4.69, 7.75], "La14": [5.37, 11.52, 13.13], "La15": [9.02, 0.75, 11.76], "La16": [5.88, 3.0, 1.33], "La17": [10.83, 2.67, 1.48], "La18": [8.22, 11.24, 5.18], "La19": [4.63, 0.29, 8.05], "La20": [3.09, 0.0, 4.68], "La21": [10.42, 10.08, 7.62], "La22": [5.29, 2.91, 4.64], "La23": [7.67, 7.21, 9.2], "La24": [2.41, 2.78, 2.23], "La25": [2.46, 9.59, 0.31], "La26": [1.73, 9.49, 4.25], "La27": [8.2, 12.56, 1.99], "La28": [4.46, 2.84, 10.71], "La29": [0.79, 7.15, 7.1], "La30": [11.17, 6.83, 11.3], "La31": [8.42, 7.64, 5.76], "La32": [1.03, 3.37, 10.28], "La33": [7.15, 10.84, 9.11], "La34": [8.69, 2.94, 4.54], "La35": [11.38, 5.59, 4.7], "La36": [5.13, 8.79, 6.54], "La37": [3.19, 6.36, 9.71], "La38": [1.31, 6.09, 0.81], "La39": [7.97, 1.79, 7.76], "La40": [2.54, 10.24, 7.99], "La41": [5.28, 9.07, 2.79], "O42": [1.47, 4.91, 2.9], "O43": [10.33, 1.34, 3.71], "O44": [7.55, 0.8, 4.77], "O45": [3.27, 7.17, 1.8], "O46": [4.41, 1.22, 3.04], "O47": [1.11, 7.24, 4.57], "O48": [9.79, 9.48, 5.41], "O49": [9.73, 9.42, 0.28], "O50": [0.74, 4.85, 6.16], "O51": [6.69, 0.79, 0.65], "O52": [1.86, 7.25, 11.5], "O53": [3.02, 7.94, 7.86], "O54": [6.02, 2.31, 9.01], "O55": [9.95, 2.95, 6.5], "O56": [3.56, 10.74, 2.41], "O57": [0.97, 1.09, 1.41], "O58": [6.95, 3.37, 6.25], "O59": [11.13, 8.57, 9.47], "O60": [6.77, 7.31, 1.73], "O61": [8.06, 9.31, 7.71], "O62": [3.36, 11.28, 6.01], "O63": [6.32, 3.8, 12.03], "O64": [1.75, 2.03, 4.67], "O65": [10.68, 6.77, 1.2], "O66": [4.11, 1.57, 6.24], "O67": [8.5, 3.43, 0.53], "O68": [10.13, 4.22, 3.13], "O69": [8.18, 4.81, 8.68], "O70": [12.67, 11.51, 9.62], "O71": [6.72, 9.39, 4.86], "O72": [3.74, 2.07, 0.28], "O73": [3.93, 10.87, 11.56], "O74": [0.88, 9.51, 6.49], "O75": [3.46, 4.86, 11.63], "O76": [0.66, 9.4, 2.09], "O77": [10.22, 12.44, 6.68], "O78": [3.91, 8.33, 4.59], "O79": [7.13, 3.88, 3.13], "O80": [4.99, 10.53, 8.24], "O81": [4.28, 4.15, 2.76], "O82": [9.38, 6.87, 3.82], "O83": [7.45, 9.13, 10.51], "O84": [1.0, 11.84, 3.81], "O85": [10.2, 6.61, 6.96], "O86": [9.74, 0.25, 0.97], "O87": [6.65, 10.83, 1.75], "O88": [8.63, 6.46, 11.32], "O89": [9.62, 11.54, 9.63], "O90": [4.85, 8.98, 0.29], "O91": [0.86, 3.81, 0.19], "O92": [3.5, 4.12, 8.79], "O93": [6.42, 6.92, 7.04], "O94": [0.72, 11.12, -0.45], "O95": [9.54, 11.03, 2.99], "O96": [9.22, 2.01, 9.71], "O97": [11.63, 1.48, 11.48], "O98": [3.16, 1.04, 9.76], "O99": [0.98, 5.73, 9.03], "O100": [10.74, 4.51, 10.67], "O101": [6.94, -0.33, 7.74], "O102": [5.66, 6.17, 9.94], "O103": [4.16, 4.63, 5.79], "O104": [12.28, 2.61, 8.56], "C105": [11.7, 11.97, 2.15]}}, "gap_in_hse06_ev": 4.62, "gap_in_r2scan_ev": 3.64, "levels": [{"charges": "+1/0", "above_valence_edge_in_hse06_ev": 3.94, "below_conduction_edge_in_hse06_ev": 0.69, "above_valence_edge_in_r2scan_ev": 3.13, "notes_on_hse06": ["Here a carrier lies mainly on the film's atoms beyond the defect's first neighbours at charge 0, in a trap that the film has anyway or that the defect made."]}, {"charges": "0/−1", "above_valence_edge_in_hse06_ev": 2.75, "below_conduction_edge_in_hse06_ev": 1.88, "above_valence_edge_in_r2scan_ev": 1.89, "notes_on_hse06": ["Here a carrier lies mainly on the film's atoms beyond the defect's first neighbours at charge 0, in a trap that the film has anyway or that the defect made."]}, {"charges": "+1/−1", "above_valence_edge_in_hse06_ev": 3.34, "below_conduction_edge_in_hse06_ev": 1.28, "above_valence_edge_in_r2scan_ev": 2.51}], "vertical_levels": [{"from_charge": "−1", "to_charge": "0", "above_valence_edge_in_hse06_ev": 0.1, "below_conduction_edge_in_hse06_ev": 4.52}], "states_in_hse06": [{"charge": "+1", "unpaired_electrons": 0, "lowest_of_the_charges_tried_at_fermi_levels": "below 3.34 eV", "formation_energy_in_r2scan_ev": 2.82, "correction_included_in_hse06_ev": -0.13, "bonds_of_the_added_C": "O at 1.27, O at 1.28, O at 1.29 Å", "unpaired_electrons_tried_in_either_method": [0], "starts": {"HSE06": 1, "r²SCAN": 7}, "largest_force_ev_per_angstrom": 0.039, "relaxed_positions_of_atoms_that_moved_over_0.15_angstrom": {"La1": [5.03, 6.74, 0.07], "La2": [3.54, 5.81, 3.96], "La3": [11.43, 0.72, 9.02], "La4": [10.49, 9.44, 2.81], "La5": [2.31, 3.21, 7.06], "La7": [2.08, 0.13, 11.58], "La8": [8.8, 5.94, 1.79], "La9": [10.71, 0.61, 5.4], "La11": [7.39, 9.26, 0.1], "La12": [10.44, 4.25, 7.9], "La14": [5.38, 11.82, 13.22], "La15": [9.05, 0.78, 11.53], "La16": [6.23, 3.16, 1.41], "La17": [10.68, 2.68, 1.52], "La18": [8.06, 10.96, 5.36], "La20": [2.63, -0.27, 4.95], "La22": [5.05, 2.49, 4.69], "La24": [2.54, 2.78, 1.99], "La25": [2.57, 9.72, 0.57], "La26": [2.01, 9.05, 4.32], "La27": [8.34, 12.65, 1.83], "La29": [0.83, 6.96, 7.13], "La30": [11.1, 6.84, 11.15], "La31": [8.5, 7.5, 5.5], "La32": [0.67, 3.51, 10.54], "La34": [8.47, 3.3, 4.37], "La35": [11.57, 5.64, 4.59], "La38": [1.44, 6.42, 0.89], "La40": [2.5, 10.1, 7.99], "O42": [1.64, 4.86, 2.79], "O43": [9.78, 1.63, 3.42], "O44": [6.89, 1.77, 3.37], "O45": [3.61, 7.08, 1.89], "O46": [3.67, 0.99, 3.25], "O47": [1.52, 6.92, 4.83], "O49": [9.78, 9.44, 0.42], "O50": [0.67, 4.56, 6.11], "O51": [6.72, 0.83, 0.49], "O52": [2.06, 7.5, 11.59], "O54": [5.93, 2.17, 9.06], "O55": [9.72, 2.57, 6.35], "O56": [3.41, 10.41, 2.77], "O57": [0.72, 0.76, 1.74], "O58": [6.79, 3.08, 6.16], "O60": [6.87, 7.53, 1.56], "O61": [7.98, 9.33, 7.57], "O62": [3.39, 10.82, 5.96], "O64": [0.83, 0.57, 6.23], "O65": [11.14, 5.91, 0.39], "O66": [3.75, 1.34, 6.28], "O68": [10.22, 4.4, 3.09], "O69": [8.04, 4.66, 8.54], "O70": [12.79, 11.48, 9.81], "O71": [6.77, 9.15, 4.83], "O72": [4.03, 2.09, 0.41], "O73": [3.58, 11.14, 11.99], "O74": [0.83, 9.33, 6.47], "O76": [0.86, 8.57, 2.24], "O77": [9.9, 12.23, 6.68], "O78": [4.12, 8.06, 4.64], "O79": [7.34, 4.71, 2.94], "O81": [4.41, 3.85, 2.86], "O82": [9.76, 7.25, 3.47], "O83": [7.36, 9.06, 10.39], "O84": [0.71, 11.86, 2.71], "O85": [10.22, 6.46, 6.71], "O86": [9.69, 0.29, 0.69], "O89": [9.64, 11.38, 9.65], "O91": [1.15, 3.01, 0.09], "O93": [6.51, 6.8, 6.92], "O94": [0.36, 11.27, 0.61], "O95": [9.43, 11.51, 3.58], "O96": [9.32, 2.04, 9.51], "O97": [11.52, 1.45, 11.34], "O99": [1.07, 5.83, 9.15], "O100": [10.52, 4.73, 10.23], "O101": [6.76, -0.35, 7.62], "O103": [4.07, 4.36, 5.82], "O104": [12.22, 2.83, 8.87], "C105": [12.4, 12.31, 1.97]}}, {"charge": "0", "unpaired_electrons": 1, "carriers": "some trapped elsewhere in the film", "formation_energy_in_r2scan_ev": 5.95, "bonds_of_the_added_C": "O at 1.28, O at 1.28, O at 1.29 Å", "atoms_with_most_spin": [{"atom": "La24", "spin": 0.17, "from_the_added_atom_angstrom": 3.8, "bonds": "O at 2.32, O at 2.33, O at 2.39, O at 2.42, O at 2.51, O at 2.76 Å"}, {"atom": "La9", "spin": 0.11, "from_the_added_atom_angstrom": 3.3, "bonds": "O at 2.35, O at 2.39, O at 2.40, O at 2.44, O at 2.55, O at 2.56 Å"}], "other_minima": [{"uncorrected_energy_over_this_in_hse06_ev": 0.73, "unpaired_electrons": 1, "carriers": "on or beside the defect"}], "unpaired_electrons_tried_in_either_method": [1], "starts": {"HSE06": 3, "r²SCAN": 15}, "largest_force_ev_per_angstrom": 0.021, "relaxed_positions_of_atoms_that_moved_over_0.15_angstrom": {"La1": [5.04, 6.76, 0.06], "La2": [3.55, 5.81, 3.96], "La3": [11.42, 0.7, 9.03], "La4": [10.51, 9.46, 2.81], "La5": [2.3, 3.25, 7.04], "La7": [2.08, 0.15, 11.6], "La8": [8.8, 5.95, 1.8], "La9": [10.76, 0.65, 5.41], "La11": [7.39, 9.28, 0.1], "La12": [10.42, 4.26, 7.94], "La14": [5.38, 11.82, 13.2], "La15": [9.06, 0.81, 11.56], "La16": [6.22, 3.17, 1.44], "La17": [10.69, 2.71, 1.55], "La18": [8.07, 11.0, 5.34], "La20": [2.61, -0.25, 4.95], "La22": [5.03, 2.48, 4.71], "La24": [2.51, 2.76, 2.08], "La25": [2.56, 9.73, 0.58], "La26": [2.02, 9.06, 4.33], "La27": [8.34, 12.68, 1.85], "La29": [0.82, 6.98, 7.15], "La31": [8.51, 7.52, 5.49], "La32": [0.68, 3.51, 10.54], "La34": [8.46, 3.32, 4.39], "La35": [11.62, 5.55, 4.63], "La38": [1.44, 6.42, 0.89], "O42": [1.65, 4.91, 2.75], "O43": [9.76, 1.65, 3.43], "O44": [6.89, 1.8, 3.39], "O45": [3.63, 7.1, 1.88], "O46": [3.77, 0.93, 3.24], "O47": [1.52, 6.91, 4.83], "O50": [0.67, 4.66, 6.23], "O51": [6.73, 0.87, 0.51], "O52": [2.05, 7.51, 11.59], "O54": [5.93, 2.14, 9.1], "O55": [9.74, 2.59, 6.37], "O56": [3.4, 10.4, 2.77], "O57": [0.7, 0.71, 1.69], "O58": [6.78, 3.08, 6.18], "O60": [6.87, 7.54, 1.56], "O61": [7.99, 9.36, 7.57], "O62": [3.42, 10.76, 5.91], "O64": [0.78, 0.24, 6.41], "O65": [11.14, 5.92, 0.4], "O66": [3.74, 1.33, 6.31], "O68": [10.2, 4.43, 3.1], "O69": [8.04, 4.7, 8.56], "O70": [12.78, 11.49, 9.82], "O71": [6.77, 9.17, 4.82], "O72": [3.99, 2.07, 0.42], "O73": [3.56, 11.14, 11.99], "O74": [0.82, 9.32, 6.47], "O76": [0.87, 8.58, 2.23], "O77": [9.81, 12.28, 6.66], "O78": [4.13, 8.05, 4.63], "O79": [7.32, 4.74, 2.96], "O81": [4.4, 3.84, 2.88], "O82": [9.76, 7.28, 3.46], "O84": [0.71, 11.84, 2.7], "O85": [10.19, 6.46, 6.73], "O86": [9.67, 0.27, 0.7], "O90": [4.83, 9.15, 0.3], "O91": [1.15, 3.03, 0.13], "O93": [6.52, 6.82, 6.93], "O94": [0.32, 11.22, 0.61], "O95": [9.46, 11.54, 3.57], "O96": [9.3, 2.07, 9.53], "O99": [1.07, 5.86, 9.18], "O100": [10.52, 4.72, 10.26], "O101": [6.73, -0.34, 7.59], "O103": [4.1, 4.4, 5.85], "O104": [12.22, 2.81, 8.86], "C105": [12.38, 12.27, 1.95]}}, {"charge": "−1", "unpaired_electrons": 0, "carriers": "on or beside the defect", "lowest_of_the_charges_tried_at_fermi_levels": "above 3.34 eV", "formation_energy_in_r2scan_ev": 7.84, "correction_included_in_hse06_ev": 0.2, "bonds_of_the_added_C": "O at 1.28, O at 1.34, La at 2.99 Å", "unpaired_electrons_tried_in_either_method": [0, 2], "starts": {"HSE06": 1, "r²SCAN": 24}, "largest_force_ev_per_angstrom": 0.029, "relaxed_positions_of_atoms_that_moved_over_0.15_angstrom": {"La1": [5.13, 7.32, -0.14], "La2": [3.55, 5.88, 3.95], "La3": [11.39, 0.92, 8.91], "La4": [10.6, 9.61, 2.86], "La5": [2.31, 3.18, 6.97], "La6": [8.17, 4.14, 10.65], "La7": [1.92, 0.02, 11.45], "La8": [8.81, 6.26, 1.79], "La9": [10.76, 0.8, 5.37], "La11": [7.41, 9.84, 0.18], "La12": [10.46, 4.36, 7.92], "La14": [5.53, 11.83, 13.29], "La15": [9.03, 0.76, 11.52], "La16": [6.15, 3.72, 1.49], "La17": [10.58, 2.79, 1.49], "La18": [8.04, 11.1, 5.36], "La19": [4.41, -0.05, 8.09], "La20": [2.6, -0.16, 4.95], "La22": [5.1, 2.52, 4.71], "La24": [2.65, 2.65, 1.97], "La25": [2.45, 10.1, 0.44], "La26": [1.96, 9.18, 4.34], "La27": [8.42, 12.83, 1.89], "La29": [0.82, 6.96, 7.05], "La30": [10.86, 6.84, 11.11], "La31": [8.5, 7.63, 5.51], "La32": [0.67, 3.62, 10.61], "La33": [7.1, 10.81, 9.33], "La34": [8.46, 3.52, 4.38], "La35": [11.61, 5.66, 4.51], "La38": [1.64, 6.51, 0.86], "La40": [2.35, 9.98, 8.26], "La41": [5.33, 9.21, 2.87], "O42": [1.68, 4.86, 2.68], "O43": [9.78, 1.84, 3.46], "O44": [6.93, 2.04, 3.17], "O45": [3.93, 7.02, 1.86], "O46": [3.78, 1.06, 3.35], "O47": [1.47, 7.0, 4.68], "O49": [9.82, 9.66, 0.5], "O50": [0.72, 4.64, 6.05], "O51": [6.81, -0.14, 0.03], "O52": [3.28, 7.33, 11.79], "O53": [3.02, 7.77, 7.81], "O54": [6.37, 2.75, 9.35], "O55": [9.72, 2.74, 6.36], "O56": [3.35, 10.54, 2.91], "O57": [0.82, 0.38, 2.93], "O58": [6.84, 3.1, 6.16], "O59": [10.91, 8.68, 9.55], "O60": [6.92, 7.99, 1.46], "O62": [3.29, 10.97, 6.14], "O63": [6.2, 4.36, 12.07], "O64": [0.9, 1.03, 6.17], "O65": [11.19, 6.14, 0.42], "O66": [3.85, 1.33, 6.31], "O67": [8.42, 3.46, 0.39], "O68": [10.14, 4.57, 3.0], "O69": [8.17, 4.92, 8.46], "O70": [12.37, 11.57, 9.11], "O72": [4.41, 2.39, 0.5], "O73": [3.48, 11.74, 12.4], "O74": [0.82, 9.24, 6.52], "O75": [2.82, 4.5, 11.45], "O76": [0.94, 8.63, 1.97], "O77": [9.86, 12.43, 6.62], "O78": [4.07, 8.16, 4.66], "O79": [7.35, 5.14, 3.08], "O80": [4.84, 10.42, 8.44], "O81": [4.38, 3.9, 2.97], "O82": [9.8, 7.43, 3.46], "O83": [7.13, 8.95, 10.51], "O84": [0.53, 11.21, 3.42], "O85": [10.26, 6.48, 6.59], "O86": [9.81, 0.45, 0.75], "O87": [6.74, 11.18, 2.19], "O89": [9.5, 11.44, 9.6], "O90": [4.85, 9.9, 0.51], "O91": [1.02, 2.59, 0.32], "O92": [3.69, 4.09, 8.7], "O93": [6.55, 6.89, 6.87], "O94": [1.19, 10.79, -1.62], "O95": [9.43, 11.74, 3.6], "O96": [9.3, 2.09, 9.52], "O97": [11.52, 1.47, 11.28], "O98": [3.34, 0.94, 9.92], "O99": [0.95, 5.99, 9.2], "O100": [10.44, 4.71, 10.3], "O101": [6.68, -0.29, 7.76], "O102": [5.66, 6.25, 9.71], "O103": [4.12, 4.41, 5.8], "O104": [12.32, 3.04, 8.93], "C105": [12.46, 11.89, 2.72]}}]}